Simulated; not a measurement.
{"formula": "Sc5Fe2Au", "space_group": "I4/mcm", "property": "plasma frequency and Fermi velocity", "method": {"name": "r²SCAN", "program": "The DFT code and BoltzTraP2 26.3.1", "known_error": "In our tests on 28 metals, its plasma frequencies missed the measured ones by 13% in the median and were mostly too high, most of all in the magnets Fe and FeSn, at 1.7 and 2.6 times the measured."}, "notes": ["BoltzTraP2 interpolated the bands from 1221 irreducible k-points. The sums over the Fermi surface are at 300 K, without spin–orbit coupling. The plasma frequency is Drude's, unscreened. All electrons are taken to have one mean free path λ, which isn't calculated. Correlations that make electrons heavier are left out.", "These are the figures of the magnetic order that is given, and can change much with that order.", "The remaining notes are on the crystal's structure and ground state.", "r²SCAN puts the magnetic metals Cr, Fe and Co too low in energy beside many of their compounds, so one that has been made can seem unstable, most of all where that element is among its competing phases.", "r²SCAN can give a metal moments that are too large, or that the real one lacks, and can choose the wrong order."], "structure": {"cell": {"a": 6.868, "c": 13.468}, "sites": [["Sc", "4c", 0, 0, 0], ["Sc", "16l", 0.1743, 0.6743, 0.1427], ["Fe", "8h", 0.3847, 0.8847, 0], ["Au", "4a", 0, 0, 0.25]], "relaxed_in": "r²SCAN", "starting_structure": "a guess, made by putting other elements into a known structure and scaling its cell"}, "values": {"plasma_frequency_eV": 1.88, "rms_fermi_velocity_1e5_m_per_s": 2.03, "resistivity_times_mean_free_path_1e-16_ohm_m2": 30.3, "lowest_plasma_frequency_eV": 1.7, "highest_plasma_frequency_eV": 1.97, "resistivity_times_mean_free_path_along_best_axis_1e-16_ohm_m2": 27.5, "resistivity_times_mean_free_path_along_worst_axis_1e-16_ohm_m2": 37.9, "spin_polarisation_of_current_percent": 10}, "ground_state": {"method": "r²SCAN", "program": "dft", "energy_above_hull_meV_per_atom": 89, "magnetic_order": "ferromagnetic"}, "notes_on_the_results": {"notes": ["The plasma frequency is 1.97 eV in the ab plane and 1.70 along c, with a root mean square of 1.88.", "The resistivity times λ is 27.5 × 10⁻¹⁶ Ω m² in the ab plane and 37.9 along c, with a harmonic mean of 30.3.", "The mean plasma frequency is 1.39 eV for the majority spin and 1.26 eV for the minority spin, which add in squares. In these sums the two spins have 0.31 and 0.34 states per eV and atom, with root-mean-square velocities of 2.19 and 1.88 × 10⁵ m/s. With one relaxation time, the current's spin polarisation is 10%, in favour of the majority spin."]}, "run_times": {"this_property": ["r²SCAN single point with band energies, 12 runs (16 atoms, 288 k-points, spin-polarised): from 52 s (bands at 407 k-points) to 3.9 min (bands at 320 k-points) on 16 vCPUs, summing to 25 min.", "BoltzTraP2, band interpolation and Boltzmann transport, 5 runs (16 atoms, 22 bands): from 5 s (30 irreducible k-points) to 17 s (1,221 irreducible k-points) on 4 vCPUs (AMD EPYC), summing to 41 s.", "Together these used 6.8 vCPU-hours."]}}